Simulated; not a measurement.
{"formula": "MgIn2TiO6", "space_group": "R3", "property": "phonon spectrum", "method": {"name": "harmonic phonons by finite displacements in r²SCAN", "program": "The DFT code for the forces and phonopy 4.13 for the interpolation, with our own scripts for the force constants and sums", "known_error": "In our tests of r²SCAN on insulators without moments, the highest optical frequency at Γ, without any longitudinal shift, was typically 1.3% from the measured one (91 crystals) and the entropy at 298 K 1.2% (62), with nine in ten within about 6 and 4%, but one soft polar mode was 30% too low."}, "notes": ["The force constants are from frozen waves at 4 distinct wavevectors, on a superlattice that is at least 10 Å across.", "The LO–TO splitting is from Born charges and ε∞ found by perturbation theory with r²SCAN.", "The optical frequencies at Γ are without the shift of the longitudinal modes.", "The sums over the modes are given whether or not the crystal survives to each temperature, and leave out anharmonicity and thermal expansion.", "An instability between the calculated wavevectors could be missed, as could a weak one to a uniform strain.", "The Debye temperature is that of a Debye spectrum with the same mean frequency, and can lie far from the usual one, which rests on the sound waves.", "The dispersion's lines are in the reciprocal axes of the conventional cell, and run from Γ up to the wave that doubles the primitive cell. A point with * is interpolated, which is least sure for the lowest branches, and can make a real mode imaginary. At ζ = 0 the longitudinal modes have their shift for that direction.", "Wavevectors q are in the reciprocal axes of the conventional cell.", "The remaining notes are on the crystal's structure and ground state.", "In a wide-gap oxide of Ti, V, Nb, Ta, Mo or W, the gap in r²SCAN is typically 0 to 15% below the measured edge of absorption, by our tests."], "values": {"has_imaginary_modes": false, "highest_frequency_cm-1": 709, "optical_frequencies_at_gamma_cm-1": [136, 176, 176, 215, 237, 237, 262, 262, 280, 307, 307, 329, 329, 370, 398, 407, 407, 452, 452, 456, 495, 510, 510, 593, 595, 595, 676], "highest_longitudinal_frequency_at_gamma_cm-1": 707, "frequencies_at_zone_boundary_cm-1": {"q = (0, 1/2, 1)": [97, 115, 117, 129, 129, 176, 224, 229, 232, 273, 277, 284, 308, 333, 342, 357, 370, 376, 404, 432, 463, 469, 482, 517, 533, 545, 582, 620, 651, 688], "q = (1/2, 0, 1/2)": [102, 104, 109, 121, 135, 151, 228, 240, 258, 269, 273, 302, 317, 329, 332, 341, 370, 382, 406, 426, 433, 468, 476, 487, 536, 545, 609, 618, 667, 688], "q = (0, 0, 3/2)": [109, 109, 119, 119, 120, 147, 252, 252, 252, 278, 278, 282, 314, 314, 344, 344, 384, 413, 413, 413, 437, 437, 497, 536, 536, 574, 574, 588, 639, 709]}, "dispersion_cm-1": {"(ζ, 0, 0)": {"ζ = 0": [0, 0, 0, 136, 176, 178, 215, 237, 247, 262, 271, 280, 307, 312, 329, 347, 370, 398, 407, 435, 452, 456, 493, 495, 510, 592, 593, 595, 676, 707], "ζ = 3/4*": [85, 98, 118, 133, 145, 155, 226, 245, 250, 271, 278, 297, 312, 322, 333, 348, 380, 382, 411, 436, 441, 459, 487, 509, 539, 549, 595, 602, 654, 696], "ζ = 3/2": [97, 115, 117, 129, 129, 176, 224, 229, 232, 273, 277, 284, 308, 333, 342, 357, 370, 376, 404, 432, 463, 469, 482, 517, 533, 545, 582, 620, 651, 688]}, "(ζ, ζ, 0)": {"ζ = 0": [0, 0, 0, 136, 176, 178, 215, 237, 247, 262, 271, 280, 307, 312, 329, 347, 370, 398, 407, 435, 452, 456, 493, 495, 510, 592, 593, 595, 676, 707], "ζ = 1/3*": [100, 107, 116, 126, 139, 144, 224, 234, 256, 272, 278, 292, 305, 324, 344, 352, 377, 385, 413, 417, 451, 462, 479, 492, 526, 549, 601, 638, 646, 686], "ζ = 1/2": [97, 115, 117, 129, 129, 176, 224, 229, 232, 273, 277, 284, 308, 333, 342, 357, 370, 376, 404, 432, 463, 469, 482, 517, 533, 545, 582, 620, 651, 688]}, "(0, 0, ζ)": {"ζ = 0": [0, 0, 0, 137, 176, 176, 228, 237, 237, 262, 262, 307, 307, 329, 329, 345, 393, 407, 407, 416, 452, 452, 478, 510, 510, 589, 595, 595, 640, 707], "ζ = 3/4*": [61, 65, 104, 136, 150, 159, 226, 244, 245, 263, 281, 308, 310, 319, 325, 350, 388, 409, 411, 415, 445, 446, 489, 516, 522, 584, 588, 590, 640, 708], "ζ = 3/2": [109, 109, 119, 119, 120, 147, 252, 252, 252, 278, 278, 282, 314, 314, 344, 344, 384, 413, 413, 413, 437, 437, 497, 536, 536, 574, 574, 588, 639, 709]}}, "density_of_states": {"bin_width_cm-1": 40, "percent_of_modes": [0, 1, 8, 9, 1, 6, 10, 8, 10, 7, 8, 7, 5, 6, 4, 4, 3, 3]}, "mean_frequency_cm-1": 358, "mean_frequency_by_element_cm-1": {"Mg": 318, "In": 169, "Ti": 310, "O": 435}, "debye_temperature_of_the_mean_frequency_K": 686, "widest_gap_cm-1": 37, "branch_groups": [{"branches": 6, "range_cm-1": [0, 178], "kinetic_energy_percent": {"In": 78, "O": 11}}, {"branches": 23, "range_cm-1": [215, 676], "kinetic_energy_percent": {"O": 71, "Mg": 12, "Ti": 11}}, {"branches": 1, "range_cm-1": [685, 709], "kinetic_energy_percent": {"O": 89}}], "zero_point_energy_meV_per_atom": 66.5, "vibrational_free_energy_meV_per_atom": {"50 K": 66, "100 K": 65, "200 K": 57, "298 K": 42, "600 K": -40, "1000 K": -205}, "vibrational_entropy_J_per_K_mol_atoms": {"50 K": 0.9, "100 K": 3.9, "200 K": 11.4, "298 K": 18.2, "600 K": 33.2, "1000 K": 45.4}, "isochoric_heat_capacity_J_per_K_mol_atoms": {"50 K": 2.3, "100 K": 6.9, "200 K": 14.9, "298 K": 19.1, "600 K": 23.2, "1000 K": 24.3}, "isochoric_specific_heat_at_298_K_J_per_g_K": 0.481, "mean_on_site_force_constant_N_per_m": {"Mg": 159, "In": 265, "Ti": 331, "O": 198}, "rms_displacement_along_one_axis_at_298_K_Å": {"Mg": 0.073, "In": 0.066, "Ti": 0.065, "O": 0.074}, "rms_displacement_along_one_axis_at_0_K_Å": {"Mg": 0.05, "In": 0.033, "Ti": 0.039, "O": 0.054}, "rms_displacement_by_axis_at_298_K_Å": {"Mg": {"c": 0.078, "perpendicular to c": 0.071}, "In": {"c": 0.07, "perpendicular to c": 0.064}, "Ti": {"c": 0.066, "perpendicular to c": 0.064}, "O": {"c": 0.078, "perpendicular to c": 0.072}}}, "structure": {"cell": {"a": 5.292, "c": 14.084}, "sites": [["Mg", "3a", 0, 0, 0], ["In", "3a", 0, 0, 0.2188], ["In", "3a", 0, 0, 0.7144], ["Ti", "3a", 0, 0, 0.502], ["O", "9b", 0.0045, 0.3776, 0.772], ["O", "9b", 0.0237, 0.7215, 0.6011]], "relaxed_in": "r²SCAN", "starting_structure": "a calculated one from the Alexandria database"}, "ground_state": {"method": "r²SCAN", "program": "dft", "energy_above_hull_meV_per_atom": 54, "magnetic_order": "none"}, "notes_on_the_results": {"notes": ["The zone's boundary is listed only where a wave doubles the cell. The softest mode there has 76% of its kinetic energy on In, 11% on O and 10% on Ti. In moves furthest."]}, "run_times": {"this_property": ["r²SCAN single point, 93 runs: from 12 s (10 atoms, 128 k-points) to 50 s (20 atoms, 64 k-points) on 4 vCPUs (Intel Xeon), summing to 49 min.", "r²SCAN DFPT permittivity and Born charges with their ground state (10 atoms, 98 k-points, further k-points of its own for the field's response): 5 s on 16 vCPUs (AMD EPYC).", "phonopy, phonon spectrum and thermal properties from given force constants (10 atoms): 7 s on 4 vCPUs (AMD EPYC).", "phonopy, phonon density of states from given force constants (10 atoms): 5 s on 4 vCPUs (AMD EPYC).", "phonopy, phonon dispersion from given force constants (10 atoms): 2 s on 4 vCPUs (AMD EPYC).", "Together these used 3.3 vCPU-hours."]}}